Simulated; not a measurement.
{"formula": "Ba3Fe2HfO8", "space_group": "P-3m1", "property": "band gap", "method": {"name": "HSE06, without phonons or spin–orbit coupling, but for the values that name the coupling", "program": "dft", "known_error": "In our tests on 44 magnetic insulators of 3d metals, HSE06 missed the measured gap, mostly an edge of absorption, by 0.7 eV on average, and was usually too wide."}, "notes": ["Excitations within a partly filled d shell can absorb light far below this gap.", "That is with the moments along c, and is only an estimate, since a magnet's band edges may be other states in the two methods.", "The remaining notes are on the crystal's structure and ground state.", "r²SCAN+U can choose the wrong magnetic order, or give one to a crystal that really has none."], "structure": {"cell": {"a": 5.867, "c": 7.476}, "sites": [["Ba", "1a", 0, 0, 0], ["Ba", "2d", "1/3", "2/3", 0.3405], ["Fe", "2d", "1/3", "2/3", 0.7778], ["Hf", "1b", 0, 0, 0.5], ["O", "2d", "1/3", "2/3", 0.0169], ["O", "6i", 0.1636, 0.8364, 0.6676]], "relaxed_in": "r²SCAN+U (U = 2.5 eV on Fe)", "starting_structure": "a calculated one from the Alexandria database"}, "values": {"band_gap_eV": 4.17, "gap_type": "indirect", "valence_top_at": "K", "conduction_bottom_at": "Γ", "least_direct_gap_eV": 4.29, "least_direct_gap_at": "Γ", "band_gap_with_spin_orbit_eV": 4.12, "sizes_of_the_largest_moments_within_atomic_spheres_μB": {"Fe": 3.67, "O": 0.26}}, "ground_state": {"method": "r²SCAN+U", "program": "dft", "energy_above_hull_meV_per_atom": 65, "band_gap_eV": 3.11, "band_gap_with_spin_orbit_eV": 3.05, "magnetic_order": "antiferromagnetic"}, "notes_on_the_results": {"notes": ["The gap with spin–orbit coupling is HSE06's, less the 0.05 eV that the coupling takes from the gap in r²SCAN+U on this structure."]}, "run_times": {"this_property": ["HSE06 single point with band energies (14 atoms, 36 k-points, bands at 4 k-points, spin-polarised): 53 s on 16 vCPUs (AMD EPYC)."]}}